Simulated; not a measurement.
{"formula": "SrCa2BiN", "space_group": "P4/mmm", "property": "point defect", "of": {"defect": "La on Ca's site"}, "method": {"name": "HSE06 supercell at one k-point, with the atoms held where r²SCAN+rVV10 left them after a search in PBEsol, and corrected for its size", "program": "VASP 6.6.1, with our DFT code for the band gap and the permittivities, and pydefect 0.10.1 for the correction"}, "notes": ["Charges from +1 to −1 were calculated, in a supercell of 50 atoms whose images lie 11.1 Å apart. There, at one mean-value k-point, away from Γ, VASP relaxed seven defect structures with PBEsol, and then, with r²SCAN+rVV10, the best at each charge that the defect held. A relaxation stops, often at its first step in the second functional, once it is predicted to gain under 4 meV more in the first or 8 meV in the second, and that gain is counted. One that runs out of steps may have up to 50 meV left. The size correction (after Kumagai and Oba) uses a static permittivity of 24 to 31 by axis, from our DFT code's perturbation theory with r²SCAN. That functional gives this crystal a direct gap of only 0.51 eV, so the permittivity is a rough one, from a coarse k-mesh that avoids the points of high symmetry.", "Only the nearest neighbours are listed, so longer bonds may be left out.", "A shallow level's depth isn't the hybrid's own, since the model takes its mass and permittivity from the study in r²SCAN.", "The remaining notes are on the crystal's structure and ground state.", "The ground state's two gaps alone don't show whether spin–orbit coupling has inverted the bands.", "Without spin–orbit coupling, the gap in r²SCAN+rVV10 of a compound of Pb, Bi or Po can be far wider than the real one, as it is in PbTe and Bi₂Te₃.", "With spin–orbit coupling a gap in r²SCAN+rVV10 is usually too narrow, unless the bands are inverted, so it needn't be nearer the real one than the gap without."], "caution": "Some of these results are doubtful; see the notes after them.", "values": {"host_band_gap_eV": 0.83, "stable_charges": [1, 0], "transition_levels": [{"charges": "+1/0", "above_valence_band_eV": 0.83, "below_conduction_band_eV": 0.0, "kind": "shallow donor"}]}, "structure": {"cell": {"a": 4.905, "c": 5.155}, "sites": [["Sr", "1a", 0, 0, 0], ["Ca", "2e", 0, 0.5, 0.5], ["Bi", "1c", 0.5, 0.5, 0], ["N", "1b", 0, 0, 0.5]], "relaxed_in": "r²SCAN+rVV10", "starting_structure": "a calculated one from the Alexandria database"}, "ground_state": {"method": "r²SCAN+rVV10", "program": "our DFT code", "energy_above_hull_meV_per_atom": 20, "magnetic_order": "none"}, "notes_on_the_results": {"notes": ["VASP then ran HSE06 on two of the defect's structures and on the perfect cell, with the atoms held. Those are the states that were stable in r²SCAN or might become so, with any other spin that lay lowest in PBEsol but that neither of the two could hold, and the hybrid hasn't tested any other charge. The valence-band top is the perfect cell's highest level, moved by r²SCAN's step from its k-point to the true top, and the gap of 0.8 eV is HSE06's by our DFT code. These values leave out spin–orbit coupling, which narrows the ground state's gap by 0.30 eV.", "As the Fermi level rises through the gap, the defect's charge goes from +1 to 0. (+1/0) is shallow: no deeper state of its electron was found, and a hydrogen-like model with a calculated band mass of 0.23 free-electron masses binds it by under 0.01 eV. No negative state was found to be stable in the gap.", "Counting from the valence-band top, the study from r²SCAN+rVV10's energies, in the same gap, has (+1/0) shallow, under 0.01 eV from the conduction-band bottom by a hydrogen-like model.", "At a charge of +1, it has 2 N at 2.40 Å, where Ca had 2 N at 2.45 Å.", "Where La has a partly filled d or f shell, its levels are less sure, since its structures and spins come from semilocal functionals, and a hybrid too can misplace such a shell. At a charge of −1 the extra electrons spread widely from each of the search's usual starting structures that settled in PBEsol, whose conduction band lies too low. So two distorted starting structures were relaxed again at a k-point where that band lies 0.52 eV higher. None gave a settled structure with those electrons localised in the gap. A DX centre isn't ruled out."], "on_the_method": {"known_error": "Twenty donors' levels were 0.13 eV from measured ones on average, but the eight deeper than 0.1 eV were 0.3 off and the worst 1.2."}}, "run_times": {"this_property": ["Our DFT code, r²SCAN single point, 2 runs (5 atoms): 6 s (5×5×5 k-mesh) and 8 s (320 k-points) on 4 vCPUs (AMD EPYC).", "Our DFT code, r²SCAN single point with band energies, 2 runs (5 atoms, 192 k-points): 6 s (bands at 3 k-points) and 10 s (bands at 113 k-points) on 4 vCPUs (AMD EPYC).", "Our DFT code, HSE06 single point (5 atoms, 128 k-points): 16 s on 16 vCPUs (Intel Xeon).", "Our DFT code, r²SCAN single point with band energies (5 atoms, 216 k-points, bands at 4 k-points): 5 s on 4 vCPUs (Intel Xeon).", "Our DFT code, r²SCAN DFPT permittivity and Born charges with their ground state (5 atoms, 5×5×5 k-mesh): 3.0 min on 4 vCPUs (Intel Xeon).", "Our DFT code, r²SCAN DFPT Γ-point phonons with their ground state (5 atoms, 5×5×5 k-mesh): 9.0 min on 4 vCPUs (Intel Xeon).", "pydefect, finite-size charge corrections, 7 runs: 2 to 3 s each on 4 vCPUs (AMD EPYC), summing to 18 s.", "Its runs, timed or not, include those on the perfect crystal, and the semilocal search for the defect's structures."]}}